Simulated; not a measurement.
{"formula": "Sr2Ni3CuGe4", "space_group": "P-4m2", "property": "electric field gradients and quadrupole couplings", "method": {"name": "r²SCAN", "program": "our DFT code", "known_error": "In our tests on 74 crystals, 83 quadrupole couplings of various elements lay typically 10% from the measured ones, and within 25% four times in five, though small ones can be far off."}, "notes": ["The gradients are for atoms at rest. Vzz is the tensor's principal value of largest size. A coupling is the size of eQVzz/h, for the isotope's tabulated quadrupole moment Q (Stone, IAEA, INDC(NDS)-0833, 2021). A site's number counts its element's sites in the structure's order."], "caution": "Some of these results are doubtful; see the notes after them.", "values": {"sites": {"Sr": {"Vzz_1e21_V_per_m2": 1.67, "asymmetry": 0.34, "isotope": "87Sr", "quadrupole_coupling_size_MHz": 12.3, "highest_NQR_line_MHz": 2.03}, "Ni1": {"Vzz_1e21_V_per_m2": 0.65, "asymmetry": 0.0, "isotope": "61Ni", "quadrupole_coupling_size_MHz": 2.53, "highest_NQR_line_MHz": 1.27}, "Ni2": {"Vzz_1e21_V_per_m2": -2.31, "asymmetry": 0.08, "isotope": "61Ni", "quadrupole_coupling_size_MHz": 9.05, "highest_NQR_line_MHz": 4.53}, "Cu": {"Vzz_1e21_V_per_m2": 1.72, "asymmetry": 0.0, "Vzz_axis": "along c", "isotope": "63Cu", "quadrupole_coupling_size_MHz": 9.13, "highest_NQR_line_MHz": 4.57}, "Ge1": {"Vzz_1e21_V_per_m2": -9.28, "asymmetry": 0.0, "isotope": "73Ge", "quadrupole_coupling_size_MHz": 44.0, "highest_NQR_line_MHz": 7.33}, "Ge2": {"Vzz_1e21_V_per_m2": -9.62, "asymmetry": 0.0, "isotope": "73Ge", "quadrupole_coupling_size_MHz": 45.6, "highest_NQR_line_MHz": 7.6}, "Ge3": {"Vzz_1e21_V_per_m2": 1.85, "asymmetry": 0.82, "isotope": "73Ge", "quadrupole_coupling_size_MHz": 8.77, "highest_NQR_line_MHz": 1.38}}}, "structure": {"cell": {"a": 4.22, "c": 9.817}, "sites": [["Sr", "2g", 0, 0.5, 0.2499], ["Ni", "1a", 0, 0, 0], ["Ni", "2g", 0, 0.5, 0.6208], ["Cu", "1b", 0.5, 0.5, 0], ["Ge", "1c", 0.5, 0.5, 0.5], ["Ge", "1d", 0, 0, 0.5], ["Ge", "2g", 0, 0.5, 0.8746]], "relaxed_in": "r²SCAN", "starting_structure": "a calculated one from the Alexandria database"}, "ground_state": {"method": "r²SCAN", "program": "our DFT code", "energy_above_hull_meV_per_atom": 45, "magnetic_order": "none"}, "notes_on_the_results": {"notes": ["By Löwdin's projections, Cu's d orbitals hold 9.68 electrons, and dxy + dx²−y² − (dxz + dyz)/2 − dz² is −0.01, with z along the axis of Vzz. These counts move charge from anions to cations, so they compare only between sites with like neighbours, and to about 0.03 electron. A positive imbalance makes Vzz more positive, but uneven p orbitals, which aren't counted, often outweigh it.", "The gradient at Ni1 and Ni2 is less sure than the known error says. In our repeats of gradients over 0.3 × 10²¹ V/m² that passed our other checks, our DFT code's and VASP's sizes differed by over a quarter at 17 of 48 sites of Ni and 12 of 44 of Ir, against 4% of all others.", "At Sr, Ni1, Ni2, Ge1, Ge2 and Ge3, a coarser mesh of k-points may change the gradient by up to a quarter, or by 0.04 × 10²¹ V/m² where it is small.", "Where the asymmetry is near 1, Vzz's sign and axis say little."]}, "run_times": {"this_property": ["Our DFT code, r²SCAN single point with electric field gradients, 2 runs (10 atoms): 23 s (1,152 k-points) and 43 s (2,250 k-points) on 16 vCPUs (AMD EPYC).", "Our DFT code, r²SCAN single point (10 atoms, 486 k-points): 42 s on 4 vCPUs (AMD EPYC).", "Together these used 20 vCPU-minutes."]}}